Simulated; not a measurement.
{"formula": "TaNbW2B4", "space_group": "Pmm2", "property": "plasma frequency and Fermi velocity", "method": {"name": "r²SCAN", "program": "The DFT code and BoltzTraP2 26.3.1", "known_error": "In our tests on 28 metals, its plasma frequencies missed the measured ones by 13% in the median and were mostly too high, most of all in the magnets Fe and FeSn, at 1.7 and 2.6 times the measured."}, "notes": ["BoltzTraP2 interpolated the bands from 990 irreducible k-points. The sums over the Fermi surface are at 300 K, without spin–orbit coupling. The plasma frequency is Drude's, unscreened. All electrons are taken to have one mean free path λ, which isn't calculated. Correlations that make electrons heavier are left out."], "structure": {"cell": {"a": 3.123, "b": 3.227, "c": 8.564}, "sites": [["Ta", "1a", 0, 0, 0], ["Nb", "1b", 0, 0.5, 0.5002], ["W", "1c", 0.5, 0, 0.2896], ["W", "1d", 0.5, 0.5, 0.7913], ["B", "1a", 0, 0, 0.7083], ["B", "1b", 0, 0.5, 0.2072], ["B", "1c", 0.5, 0, 0.5885], ["B", "1d", 0.5, 0.5, 0.0865]], "relaxed_in": "r²SCAN", "starting_structure": "a calculated one, made by putting other elements into a structure from the Materials Project or the Crystallography Open Database and relaxing it with the learned potential PET-OMat"}, "values": {"plasma_frequency_eV": 6.06, "rms_fermi_velocity_1e5_m_per_s": 6.62, "resistivity_times_mean_free_path_1e-16_ohm_m2": 9.81, "lowest_plasma_frequency_eV": 5.17, "highest_plasma_frequency_eV": 6.52, "resistivity_times_mean_free_path_along_best_axis_1e-16_ohm_m2": 8.47, "resistivity_times_mean_free_path_along_worst_axis_1e-16_ohm_m2": 13.2}, "ground_state": {"method": "r²SCAN", "program": "dft", "energy_above_hull_meV_per_atom": 0, "magnetic_order": "none"}, "notes_on_the_results": {"notes": ["The plasma frequency is 6.52 eV along c, 6.38 along a and 5.17 along b, with a root mean square of 6.06. On their own k-mesh, these sums have 0.35 states per eV and atom at the Fermi level.", "The resistivity times λ is 8.47 × 10⁻¹⁶ Ω m² along a, 8.94 along c and 13.2 along b, with a harmonic mean of 9.81."]}, "run_times": {"this_property": ["r²SCAN single point with band energies (8 atoms, 486 k-points, bands at 168 k-points): 27 s on 4 vCPUs (AMD EPYC).", "r²SCAN single point with band energies, 4 runs (8 atoms, 486 k-points): from 13 s (bands at 320 k-points) to 22 s (bands at 990 k-points) on 16 vCPUs (AMD EPYC), summing to 67 s.", "BoltzTraP2, band interpolation and Boltzmann transport, 3 runs (8 atoms, 6 bands): from 15 s (168 irreducible k-points) to 19 s (990 irreducible k-points) on 4 vCPUs (AMD EPYC), summing to 50 s.", "Together these used 23 vCPU-minutes."]}}